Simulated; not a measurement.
{"formula": "NaCu2O2", "space_group": "Pnma", "property": "effective masses", "method": {"name": "r²SCAN without spin–orbit coupling or phonons, as the bare bands' conductivity masses, averaged over each edge's carriers at 300 K", "program": "The DFT code and BoltzTraP2 26.3.1", "known_error": "We have no test on magnets or on bands as narrow as its electrons', whose masses depend strongly on the functional, and whose real carriers often hop as small polarons."}, "notes": ["A carrier's mass is the harmonic mean over directions.", "The distance to the next band is the least at one k-point, among the states within 0.1 eV of the edge.", "The masses are averaged over magnetic domains.", "The moments are held in their order, which a real crystal may have lost at 300 K. Another order, even of nearly the same energy, can halve or double a heavy mass.", "Values are capped at 50 mₑ. A heavier mass is only rough, and the interpolation's noise can make it far too light.", "The magnetic cell is 4 times as large as the crystal's primitive cell. That folds the bands, so the next band can be the same one, brought from another wavevector.", "The remaining notes are on the crystal's structure and ground state.", "r²SCAN can choose the wrong magnetic order, or give one to a crystal that really has none."], "caution": "Some of these results are doubtful; see the notes after them.", "structure": {"cell": {"a": 6.137, "b": 2.929, "c": 13.158}, "sites": [["Na", "4c", 0.154, 0.25, 0.0767], ["Cu", "4c", 0.1057, 0.25, 0.7575], ["Cu", "4c", 0.1405, 0.25, 0.3877], ["O", "4c", 0.0714, 0.25, 0.6193], ["O", "4c", 0.1424, 0.25, 0.8971]], "relaxed_in": "r²SCAN", "starting_structure": "a calculated one from the Materials Project"}, "values": {"electron_mass_mₑ": 19, "electron_masses_by_direction_mₑ": {"along b": 13, "along a": 18, "along c": 37}, "electron_density_of_states_mass_mₑ": 12, "effective_density_of_conduction_states_at_300_K_per_cm3": 1.1e+21, "distance_to_the_next_conduction_band_of_its_spin_eV": 0.0, "hole_mass_mₑ": 2.5, "hole_masses_by_direction_mₑ": {"along b": 1.3, "along a": 2.3, "along c": "over 50"}, "hole_density_of_states_mass_mₑ": 4.5, "effective_density_of_valence_states_at_300_K_per_cm3": 2.4e+20, "distance_to_the_next_valence_band_of_its_spin_eV": 0.0}, "ground_state": {"method": "r²SCAN", "program": "dft", "energy_above_hull_meV_per_atom": 0, "magnetic_order": "antiferromagnetic"}, "notes_on_the_results": {"notes": ["Holes: 1.34 mₑ along b, 2.33 along a and 110 along c, with a harmonic mean of 2.53. Their density-of-states mass, with all bands and valleys, is 4.51 mₑ. Two bands of one spin meet at the edge.", "The gap of these bands, 0.99 eV, is well under HSE06's, 2.61, but HSE06 can overstate the gaps of such compounds, so either may be the nearer.", "The remaining notes are on the crystal's structure and ground state.", "A non-collinear magnetic order, of which none was calculated, is likely to be lower.", "Without a U, the gap in r²SCAN of a compound with moments on an open d shell can be several times too narrow."]}, "run_times": {"this_property": ["r²SCAN single point with band energies, 12 runs (80 atoms, 64 k-points, spin-polarised): from 3.1 min (bands at 24 k-points) to 7.7 min (bands at 108 k-points) on 16 vCPUs (AMD EPYC), summing to 71 min.", "BoltzTraP2, band interpolation and Boltzmann transport (80 atoms, 44 bands, 412 irreducible k-points): 7 s on 4 vCPUs (Intel Xeon).", "Together these used 19 vCPU-hours."]}}